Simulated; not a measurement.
{"material": "amorphous BYO₃ on GaN", "family": "amorphous insulators on GaN and silicon carbide", "design": {"channel": "GaN", "host": "Y", "guest": "B", "share": 0.5, "nitrogen": 0}, "what": "one cell of amorphous BYO₃", "formula": "Y22B22O66", "method": "Quenched from the melt with the learned potential PET-MAD, which also gave the vibrations, and relaxed with its cell in r²SCAN (our DFT code). The gap with vibrations is from one snapshot, so its difference from the gap at rest is noisy. A gap is at Γ. It passes over one filled level for every 20 anions, and up to as many empty ones that are spread over fewer than ten atoms. The optical permittivity is from r²SCAN in VASP.", "check_against_measurements": {"summary": "Barriers for holes were compared with 18 photoemission values from three groups, mostly of simple oxides on GaN. A change of insulator within one group's values was 0.63 eV off, against 1.03 eV for predicting no change, but among the metal oxides alone it was hardly better than predicting no change. Barriers for electrons failed the same check (1.6 eV off, no better than no change), and oxynitrides, the interface's own dipole and the other properties are unchecked.", "properties": {"barrier for holes": {"bar": "missed, with an error in a change of 0.63 eV, where 0.5 was allowed and predicting no change gives 1.03", "least_change_taken_as_resolved": "0.65 eV"}}, "failed": {"barrier for electrons": "an error in a change of 1.63 eV, against a bar of 0.50 and 1.60 for predicting no change"}}, "known_limit": "Against 12 measured cases on GaN and SiC, ten of this method's conduction edges were within about 0.8 eV, as often high as low. MgO's was about 3 eV too low, and that of an oxide of Al and Ti 1.5 eV too high. So a change in the barrier for electrons between insulators was no better than predicting none.", "caveats": ["By our own rule, a cell is partly crystallised if its cations' strongest Bragg peak is over half a perfect crystal's. Glassy ones have 0.15 to 0.4 of it, and some lie between.", "The hybrid's gaps of these glasses can miss those of real films by about 2 eV either way. Silica's is 9.9 eV against a measured 8.9 (Afanas'ev and Stesmans, 2000), and MgO's barriers on GaN are 2.3 eV for holes and 0.1 for electrons, against a measured 1.2 and 2.8 (Supardan and colleagues, 2019)."], "quench_ps": 13.8, "partly_crystallised": false, "density_g_cm3": 3.798, "optical_permittivity_zz": 3.013, "gap_ev": {"r2scan": 5.122, "hse06": 6.247, "dielectric_dependent_pbe0": 7.774, "dielectric_dependent_pbe0_with_vibrations": 7.571}, "cations": {"B": {"anions_around": 3.0, "median_bond_angstrom": 1.368}, "Y": {"anions_around": 7.0, "median_bond_angstrom": 2.317}}, "largest_force_left_ev_angstrom": 0.039, "structure_from_learned_potential": {"lattice_angstrom": [[11.27, 0.0, 0.0], [0.0, 11.27, 0.0], [0.0, 0.0, 11.27]], "sites_fractional": [["B", 0.3636, 0.7667, 0.5067], ["O", 0.3763, 0.0667, 0.861], ["O", 0.7599, 0.9892, 0.9872], ["B", 0.6407, 0.0878, 0.5613], ["O", 0.3472, 0.1962, 0.4562], ["O", 0.8972, 0.8386, 0.9225], ["O", 0.8451, 0.5853, 0.2716], ["Y", 0.5472, 0.6944, 0.1559], ["O", 0.7408, 0.8018, 0.779], ["O", 0.1456, 0.5309, 0.5763], ["O", 0.4148, 0.8359, 0.1824], ["O", 0.1141, 0.8752, 0.2419], ["O", 0.2431, 0.2565, 0.87], ["O", 0.8512, 0.0512, 0.3703], ["Y", 0.5155, 0.5309, 0.4333], ["B", 0.1925, 0.7764, 0.8095], ["Y", 0.6526, 0.4344, 0.0045], ["O", 0.8807, 0.1885, 0.8488], ["B", 0.7962, 0.673, 0.6096], ["Y", 0.0885, 0.5595, 0.9818], ["O", 0.036, 0.0752, 0.938], ["B", 0.6909, 0.7422, 0.4181], ["B", 0.0933, 0.9327, 0.3479], ["O", 0.5678, 0.1218, 0.9253], ["Y", 0.0629, 0.3709, 0.4955], ["O", 0.5439, 0.6087, 0.971], ["O", 0.1574, 0.5221, 0.1892], ["O", 0.2319, 0.361, 0.3827], ["O", 0.088, 0.2261, 0.654], ["Y", 0.3021, 0.0125, 0.4738], ["Y", 0.1919, 0.0744, 0.8125], ["O", 0.922, 0.2505, 0.4005], ["O", 0.5702, 0.1007, 0.4675], ["O", 0.0177, 0.866, 0.4213], ["B", 0.308, 0.0879, 0.1684], ["B", 0.8361, 0.5394, 0.7895], ["O", 0.1602, 0.0347, 0.6194], ["Y", 0.9308, 0.7622, 0.2487], ["O", 0.5974, 0.6993, 0.3573], ["O", 0.9032, 0.3883, 0.6147], ["O", 0.9026, 0.9169, 0.1192], ["Y", 0.5673, 0.8132, 0.6825], ["B", 0.9415, 0.1477, 0.9466], ["O", 0.5564, 0.343, 0.8253], ["O", 0.1622, 0.4423, 0.8152], ["B", 0.4948, 0.0455, 0.8627], ["B", 0.3332, 0.3048, 0.409], ["Y", 0.42, 0.2456, 0.9617], ["Y", 0.9802, 0.3535, 0.7829], ["O", 0.7783, 0.4395, 0.8317], ["B", 0.458, 0.9435, 0.2147], ["O", 0.4561, 0.7012, 0.7959], ["O", 0.6931, 0.2245, 0.2452], ["Y", 0.0948, 0.9113, 0.0443], ["B", 0.9114, 0.3201, 0.05], ["B", 0.7546, 0.6096, 0.1972], ["O", 0.6808, 0.4339, 0.4493], ["B", 0.4779, 0.6117, 0.8706], ["O", 0.9039, 0.1929, 0.0593], ["O", 0.6625, 0.5284, 0.1846], ["O", 0.3995, 0.5905, 0.2443], ["O", 0.7479, 0.7171, 0.1417], ["O", 0.4229, 0.8651, 0.5477], ["O", 0.2415, 0.032, 0.0909], ["O", 0.4239, 0.5009, 0.8315], ["O", 0.7775, 0.8139, 0.3801], ["O", 0.8885, 0.9429, 0.7369], ["O", 0.3722, 0.0243, 0.2657], ["O", 0.0797, 0.7195, 0.0916], ["O", 0.3962, 0.6542, 0.5412], ["O", 0.9448, 0.5677, 0.8278], ["O", 0.1973, 0.7623, 0.6869], ["Y", 0.8049, 0.3861, 0.303], ["O", 0.9701, 0.0922, 0.5357], ["Y", 0.3285, 0.4141, 0.189], ["Y", 0.5184, 0.1831, 0.3062], ["Y", 0.2391, 0.7144, 0.2379], ["O", 0.4378, 0.3599, 0.3619], ["O", 0.0016, 0.3683, 0.9873], ["Y", 0.8601, 0.92, 0.5332], ["Y", 0.7609, 0.0608, 0.1838], ["O", 0.176, 0.8831, 0.8632], ["O", 0.144, 0.0355, 0.3748], ["O", 0.2669, 0.7868, 0.4316], ["O", 0.5483, 0.9637, 0.7941], ["O", 0.8238, 0.3848, 0.0991], ["O", 0.2568, 0.42, 0.001], ["O", 0.4984, 0.3644, 0.0866], ["B", 0.9143, 0.1364, 0.4278], ["B", 0.0738, 0.1188, 0.5999], ["O", 0.6825, 0.1801, 0.6337], ["O", 0.6805, 0.976, 0.5989], ["Y", 0.711, 0.3766, 0.6314], ["O", 0.9011, 0.7224, 0.5841], ["B", 0.0775, 0.5287, 0.2825], ["O", 0.5698, 0.9884, 0.2074], ["B", 0.4999, 0.4271, 0.7611], ["B", 0.844, 0.8542, 0.807], ["Y", 0.7265, 0.063, 0.7966], ["B", 0.2199, 0.3718, 0.8964], ["O", 0.7722, 0.5849, 0.6899], ["O", 0.0091, 0.4396, 0.3202], ["O", 0.5117, 0.4493, 0.6436], ["O", 0.6921, 0.7057, 0.5432], ["B", 0.847, 0.91, 0.0083], ["O", 0.0775, 0.6403, 0.3389], ["O", 0.2091, 0.6728, 0.8722], ["Y", 0.0916, 0.7074, 0.53], ["Y", 0.2822, 0.5795, 0.7067], ["O", 0.3494, 0.2024, 0.1614]]}, "structure_after_r2scan": {"lattice_angstrom": [[11.101, -0.541, -0.001], [-0.541, 11.638, -0.105], [-0.001, -0.105, 11.025]], "sites_fractional": [["B", 0.3709, 0.7581, 0.504], ["O", 0.3704, 0.0878, 0.7817], ["O", 0.7668, 0.9872, 0.9882], ["B", 0.6401, 0.0815, 0.5629], ["O", 0.3444, 0.2095, 0.4723], ["O", 0.8985, 0.846, 0.921], ["O", 0.829, 0.5817, 0.3014], ["Y", 0.5518, 0.706, 0.1628], ["O", 0.7369, 0.8359, 0.7741], ["O", 0.1436, 0.5387, 0.5762], ["O", 0.3964, 0.8235, 0.1529], ["O", 0.1382, 0.882, 0.2426], ["O", 0.236, 0.2639, 0.8775], ["O", 0.8545, 0.0466, 0.3635], ["Y", 0.5205, 0.5273, 0.4346], ["B", 0.1935, 0.7815, 0.8099], ["Y", 0.6477, 0.4533, 0.0092], ["O", 0.8905, 0.1793, 0.8546], ["B", 0.7994, 0.6752, 0.6208], ["Y", 0.0882, 0.56, 0.984], ["O", 0.0256, 0.0753, 0.9728], ["B", 0.699, 0.7381, 0.4257], ["B", 0.1414, 0.9192, 0.3632], ["O", 0.551, 0.114, 0.9039], ["Y", 0.052, 0.3801, 0.4958], ["O", 0.5543, 0.6172, 0.9749], ["O", 0.1508, 0.5252, 0.19], ["O", 0.2168, 0.3476, 0.3848], ["O", 0.0777, 0.2505, 0.6454], ["Y", 0.3449, 0.0382, 0.5588], ["Y", 0.1738, 0.0769, 0.8341], ["O", 0.9056, 0.2499, 0.4028], ["O", 0.5455, 0.0905, 0.4856], ["O", 0.042, 0.8667, 0.4284], ["B", 0.3325, 0.0872, 0.1324], ["B", 0.8381, 0.5369, 0.7927], ["O", 0.1572, 0.0685, 0.6384], ["Y", 0.9324, 0.7563, 0.2512], ["O", 0.5994, 0.6998, 0.363], ["O", 0.8878, 0.3926, 0.6177], ["O", 0.8983, 0.9093, 0.1267], ["Y", 0.5607, 0.8061, 0.6683], ["B", 0.9373, 0.1469, 0.9637], ["O", 0.5392, 0.3479, 0.8132], ["O", 0.1616, 0.4404, 0.8126], ["B", 0.4803, 0.0533, 0.8173], ["B", 0.3212, 0.3053, 0.4134], ["Y", 0.4196, 0.2397, 0.9503], ["Y", 0.9709, 0.3526, 0.7842], ["O", 0.7725, 0.4384, 0.8351], ["B", 0.4685, 0.9227, 0.1776], ["O", 0.4604, 0.7079, 0.8076], ["O", 0.6762, 0.204, 0.2531], ["Y", 0.0956, 0.9034, 0.0491], ["B", 0.8941, 0.3224, 0.0553], ["B", 0.744, 0.5967, 0.2179], ["O", 0.6638, 0.4112, 0.4527], ["B", 0.485, 0.6187, 0.8747], ["O", 0.8901, 0.1999, 0.0697], ["O", 0.6416, 0.5208, 0.2054], ["O", 0.3975, 0.591, 0.2409], ["O", 0.7566, 0.6911, 0.1442], ["O", 0.4227, 0.8643, 0.5397], ["O", 0.2685, 0.0411, 0.0366], ["O", 0.4271, 0.5095, 0.8286], ["O", 0.7909, 0.8102, 0.388], ["O", 0.9129, 0.9558, 0.7372], ["O", 0.4203, 0.029, 0.1971], ["O", 0.0677, 0.7176, 0.0935], ["O", 0.4189, 0.6624, 0.5541], ["O", 0.9521, 0.5648, 0.8283], ["O", 0.2089, 0.7679, 0.6858], ["Y", 0.7914, 0.3768, 0.3099], ["O", 0.9929, 0.1001, 0.5122], ["Y", 0.3202, 0.416, 0.1875], ["Y", 0.4994, 0.1894, 0.322], ["Y", 0.2434, 0.7095, 0.2353], ["O", 0.4255, 0.3636, 0.3558], ["O", 0.9864, 0.3751, 0.9913], ["Y", 0.8821, 0.9248, 0.5318], ["Y", 0.7551, 0.0525, 0.1891], ["O", 0.1683, 0.8839, 0.8613], ["O", 0.2317, 0.9881, 0.4099], ["O", 0.2727, 0.7429, 0.4294], ["O", 0.5297, 0.9674, 0.7572], ["O", 0.804, 0.3795, 0.1036], ["O", 0.2487, 0.4342, 0.0031], ["O", 0.4872, 0.3692, 0.0727], ["B", 0.9147, 0.139, 0.4204], ["B", 0.0792, 0.1428, 0.599], ["O", 0.681, 0.1725, 0.6416], ["O", 0.6957, 0.9811, 0.5818], ["Y", 0.6924, 0.3654, 0.6392], ["O", 0.9063, 0.733, 0.5989], ["B", 0.0659, 0.5318, 0.2809], ["O", 0.59, 0.9189, 0.1889], ["B", 0.4898, 0.434, 0.7551], ["B", 0.8534, 0.8713, 0.8042], ["Y", 0.726, 0.0486, 0.7949], ["B", 0.2172, 0.3776, 0.8982], ["O", 0.771, 0.5915, 0.7045], ["O", 0.9945, 0.4401, 0.3176], ["O", 0.5033, 0.4535, 0.6354], ["O", 0.696, 0.6964, 0.5496], ["B", 0.8485, 0.9107, 0.0119], ["O", 0.0655, 0.6404, 0.3362], ["O", 0.2077, 0.6831, 0.8749], ["Y", 0.0923, 0.7056, 0.5314], ["Y", 0.2817, 0.5888, 0.7113], ["O", 0.3436, 0.2016, 0.1633]]}, "run_times": ["r²SCAN and HSE06 on the channel's crystal in our DFT code (4 atoms): 11 s on 16 vCPUs (Intel Xeon).", "melt, quench and vibrations of the glass with PET-MAD, 6 runs (110 atoms): 955 to 2,350 s each on 4 vCPUs (AMD EPYC, Intel Xeon).", "r²SCAN relaxation of the glass in our DFT code, 6 runs (110 atoms): 108 to 601 s each on 16 vCPUs (AMD EPYC, Intel Xeon).", "levels of the glass in our DFT code, once with HSE06 and twice with dielectric-dependent PBE0, 6 runs (110 atoms): 161 to 484 s each on 16 vCPUs (AMD EPYC, Intel Xeon).", "melt and quench of the insulator on the channel with PET-MAD, 10 runs (297 atoms): 706 to 1,628 s each on 16 vCPUs (AMD EPYC, Intel Xeon).", "r²SCAN relaxation of the stack in our DFT code, 10 runs (387 atoms): 352 to 535 s each on 16 vCPUs (AMD EPYC, Intel Xeon)."]}